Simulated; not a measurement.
{"formula": "LiI", "space_group": "P6_3mc", "property": "spin–orbit splittings at the band edges", "method": {"name": "r²SCAN with spin–orbit coupling", "program": "dft", "known_error": "In our tests on 11 semiconductors with no atom heavier than tellurium, r²SCAN's split-off energies were typically 5% under the measured ones (in Carrier and Wei, arXiv:cond-mat/0403409), while its gaps are usually too narrow, and its spin splittings have had only one test against measurement (Sakano et al., arXiv:1205.3005)."}, "notes": ["The bands, and so the gap, were made self-consistent with spin–orbit coupling, with no atom moved.", "The remaining notes are on the crystal's structure and ground state.", "The gap of a halide in r²SCAN+rVV10 is typically 25 to 35% too narrow, by our tests.", "With spin–orbit coupling a gap in r²SCAN+rVV10 is usually too narrow, so it needn't be nearer the real one than the gap without."], "values": {"r²SCAN_gap_without_the_coupling_eV": 5.14, "r²SCAN_gap_with_the_coupling_eV": 4.81, "valence_top_at": "Γ", "conduction_bottom_at": "Γ", "valence_spin_splitting_meV": 0, "valence_spin_splitting_coefficient_α_eV_Å": "under 0.05", "conduction_spin_splitting_meV": 0, "conduction_spin_splitting_coefficient_α_eV_Å": "under 0.05"}, "measured": ["Measured on LiI (P63mc): optical gap 6.12 eV (film, exciton spectrum)."], "structure": {"cell": {"a": 4.503, "c": 7.311}, "sites": [["Li", "2b", "1/3", "2/3", 0], ["I", "2b", "1/3", "2/3", 0.377]], "relaxed_in": "r²SCAN+rVV10", "starting_structure": "a calculated one from the Materials Project"}, "ground_state": {"method": "r²SCAN+rVV10", "program": "dft", "energy_above_hull_meV_per_atom": 0, "magnetic_order": "none"}, "notes_on_the_results": {"notes": ["Without the coupling, the valence edge at Γ has three levels within 20 meV. With it, the second pair of levels there lies 13 meV lower than the first, and the third 411 meV lower. The closest fit to one threefold level has a split-off energy of 404 meV. That doesn't count as a value, since without the coupling another level lies 379 meV lower, and the coupling here may be strong enough to mingle the two.", "Without the coupling, the conduction edge isn't a threefold level that lies clear of the other bands, so it gets no split-off energy.", "Spins at the valence edge: the band's two branches lie within 1 meV of each other. Near Γ they have no splitting that is linear in k, or one with a coefficient under 0.05 eV Å. The fit gives about 0.026, which is too small to be resolved here.", "Spins at the conduction edge: the band's two branches lie within 1 meV of each other. Near Γ they have no splitting that is linear in k, or one with a coefficient under 0.05 eV Å."]}, "run_times": {"this_property": ["r²SCAN single point, 2 runs (4 atoms): 4 s (100 k-points) and 7 s (320 k-points) on 4 vCPUs (Intel Xeon).", "r²SCAN single point with band energies, 2 runs (4 atoms, 100 k-points): 4 s (bands at 3 k-points) and 7 s (bands at 60 k-points) on 4 vCPUs (Intel Xeon).", "r²SCAN+SOC single point with band energies (4 atoms, 100 k-points, with a search for the band edges over many further k-points): 10 s on 16 vCPUs (AMD EPYC).", "Together these used 4.1 vCPU-minutes."]}}